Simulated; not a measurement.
{"title": "On amorphous HfO₂ with 6.7 F per nm², SiCl₂(CH₃)₂ hands one Cl to one Hf atom, and leaves with one of the surface's halogen atoms", "sort": "barrier of a ligand exchange", "process": "A model of a step in thermal atomic layer etching. Materials and reagents are varied systematically, so this pair needn't be a known or workable etch.", "equation": "F* + SiCl₂(CH₃)₂ → Cl* + SiFCl(CH₃)₂", "notation": "A star marks what is bound to the surface. Each gas is the one written molecule, though some would condense or form dimers, as those of Al and Ga do strongly.", "surface": "amorphous HfO₂ with 6.7 F per nm². The reacting atom is one of the top Hf atoms, chosen for its bonds to F. It starts with 5 F and 1 O as neighbours, of which 1 F is terminal. Only paths that hand the ligand to that atom were searched. A deeper search found a form 0.21 eV lower in r²SCAN+rVV10, from which no path was sought.", "series": [{"series": "On fluorides and fluorinated surfaces, SiCl₂(CH₃)₂ hands one Cl to a metal atom, and leaves with one of the surface's halogen atoms", "what_changes": "the surface", "here": "amorphous HfO₂ with 6.7 F per nm²"}, {"series": "On amorphous HfO₂ with 6.7 F per nm², a reagent hands one Cl to one Hf atom, and leaves with one of the surface's halogen atoms", "what_changes": "the reagent", "here": "SiCl₂(CH₃)₂"}, {"series": "On amorphous HfO₂ with 6.7 F per nm², a compound of Si hands one Cl to one Hf atom, and leaves with one of the surface's halogen atoms", "what_changes": "the ligands that stay", "here": "SiCl₂(CH₃)₂"}], "method": {"slab": "The slab was cut from a glass that the learned potential PET-MAD-S 1.6 quenched from the melt, and that r²SCAN+rVV10 relaxed to zero stress. Its lower part is held, and carries three split water molecules. That potential placed the water, and annealed the slab, and r²SCAN+rVV10 then chose among several forms. The top's F atoms took the places of the hydroxyls from four split water molecules. For this record DFT relaxed all but the 49 held atoms of the slab's 97 (Hf₂₈H₆O₅₅F₈), in a periodic cell of 11.05 by 10.82 Å at 92° (1.19 nm²) that is 30 Å high.", "dft": "Plane-wave PAW DFT, with a cutoff of 570 eV (around which the plane waves fade out), the Γ point alone, Gaussian smearing of 0.02 eV and a dipole correction. Each gas is one molecule in a box, at the same cutoff. Structures were converged on r²SCAN+rVV10's own forces, to 0.03 eV/Å unless a doubt says otherwise, by our optimiser, in which a learned potential only chooses the next point. Each energy is then a single point with a search for lower electronic states, magnetic ones included. The values in HSE06-D3(BJ), rev-vdW-DF2, RPBE and ωB97M-V are such single points on r²SCAN+rVV10's structures, and not those methods' own minima or saddles. RPBE has no dispersion term, so can put a state that dispersion binds, as it does a large adsorbed molecule, far too high.", "search": "Paths were searched with the potential PET-MAD (PET-MAD-S 1.6, learned from r²SCAN without spin), with D3(BJ) added. From 22 choices of reacting atoms it relaxed 224 poses with the bonds half made, tried to climb from 34 of them to saddles, and drove the bonds from 20 other starts, and found 19 paths, repeats included. The choices were of these sorts: Si goes to a terminal F of the same Hf atom; Si goes to a bridging F of the same Hf atom; Si goes to a bridging F that isn't bonded to that Hf atom. 6 of the lowest paths were then tried in DFT. The record gives one that runs downhill from the gas if there is one, and otherwise the lowest, preferring those without side reactions. Each saddle has a negative curvature in DFT, and was followed down on both sides. A lower path, or another reaction altogether, may exist. Any barrier between the gas and the path's start wasn't searched for in DFT. Where a path's products lie above its saddle, it was ranked mostly by their energy in the potential. The potential also searched for deeper bound states, from about 30 starts in which the ligand had already passed. In r²SCAN+rVV10, none had a rise to the products over 0.1 eV above the path's largest.", "zero_point_terms": "They are harmonic, from the vibrations of 18 atoms at and around the reacting bonds, with all the others held.", "warnings": "The optimiser's points go through the program's interface for dynamics, which can warn of a trajectory's energy whenever the search jumps to an unrelated structure. A real change of electronic state at a given structure shows against its single point, and is then listed as a doubt."}, "known_errors": ["This sort missed our check against the temperatures at which chlorosilanes begin to exchange Cl for F on fluoride powders, which tests only an order. Over 14 cases, the path's highest point over the free reagent in r²SCAN+rVV10 put 16 of 22 like pairs (73%) in the measured order, where the mark was 75% and chance gives 50%. No other reagent or sort of surface was tested. Si(CH₃)₄, which doesn't react, lay above SiCl₄ on 5 of the 5 fluorides that have both values, where the mark was 5 of 6. No single step's measured barrier was found.", "A search with twice the effort and another seed led DFT to a highest saddle or a product over 0.1 eV lower in 8 of 28 repeated cases (by up to 1.19 eV), and to another sort of outcome in 3. On bare oxides alone, it found a lower one in 4 of 7. A finer k-mesh changed 14 cases' energies by 0.003 eV on average (0.4% of their mean size), and by at most 0.01.", "Molecules and crystals passed our check of the changes between like cases, against measured or tabulated enthalpies, which include the vibrations that these energies lack. r²SCAN+rVV10's mean errors, with their shares of the enthalpies' mean size, were 0.17 eV (5%) for 19 sublimations of halides, 0.10 eV (9%) for 13 gaseous dimers and adducts, 0.31 eV (33%) for 9 gas reactions that each exchange two to four F for Cl (half of it from InF₃ alone) and 0.33 eV (35%) for 4 reactions that form gaseous acetylacetonates. In the first two groups its values mostly lie above the enthalpies. On r²SCAN+rVV10's structures the four shares were 4, 8, 50 and 52% in HSE06-D3(BJ); 11, 10, 39 and 46% in rev-vdW-DF2; 43, 42, 41 and 53% in RPBE; 4, 5, 35 and 24% in ωB97M-V.", "Energies are electronic ones, extrapolated to no smearing, with no zero-point, thermal or entropy terms and no spin–orbit coupling. They hold for this slab and coverage, and the slab's size wasn't varied for this case."], "doubts": ["This is one patch of 1.2 nm² of one glass, whose sites differ from each other and from other patches'.", "Some of these results are doubtful; see the notes after them."], "reacting_bonds": {"site_and_mechanism": "Si goes to a terminal F of the same Hf atom", "bonds_to_form": ["Cl99–Hf55", "Si98–F97"], "bonds_to_break": ["Si98–Cl99"], "bonds_free_to_break_or_stay": ["F97–Hf55"]}, "outcome": "One saddle was found on the path.", "values": [{"quantity": "barrier", "definition": "The energy of the saddle less that of the adsorbed complex. The path itself starts 0.41 eV above the latter, and no barrier between those two was calculated.", "eV": {"r²SCAN+rVV10": 1.09, "HSE06-D3(BJ)": 1.27, "rev-vdW-DF2": 1.07, "RPBE": 0.81, "ωB97M-V": 1.15}, "agreement": "The slab's 4 methods with dispersion span 0.20 eV, or 18% of r²SCAN+rVV10's value.", "zero_point_term_to_add_eV": {"r²SCAN+rVV10": 0.01}}, {"quantity": "saddle's energy from the gas", "definition": "The energy of the saddle less that of the reactants apart. It's negative where the saddle lies below the gas's level.", "eV": {"r²SCAN+rVV10": 0.11, "HSE06-D3(BJ)": 0.13, "rev-vdW-DF2": 0.26, "RPBE": 0.98, "ωB97M-V": 0.09}, "agreement": "The slab's 4 methods with dispersion agree on the sign, and span 0.17 eV, or 155% of r²SCAN+rVV10's value. RPBE, without dispersion, has the same sign as r²SCAN+rVV10.", "zero_point_term_to_add_eV": {"r²SCAN+rVV10": 0.03}}, {"quantity": "reverse barrier", "definition": "The energy of the saddle less that of the path's end.", "eV": {"r²SCAN+rVV10": 0.93, "HSE06-D3(BJ)": 0.99, "rev-vdW-DF2": 0.83, "RPBE": 0.64, "ωB97M-V": 0.99}, "agreement": "The slab's 4 methods with dispersion span 0.16 eV, or 17% of r²SCAN+rVV10's value.", "zero_point_term_to_add_eV": {"r²SCAN+rVV10": 0.0}}, {"quantity": "largest rise", "definition": "Each method's own largest rise from one state to a later one, between the reactants and the products, among the states that it calculated. In r²SCAN+rVV10 it's from the adsorbed complex to the saddle.", "eV": {"r²SCAN+rVV10": 1.09, "HSE06-D3(BJ)": 1.27, "rev-vdW-DF2": 1.07, "RPBE": 0.98, "ωB97M-V": 1.15}, "agreement": "The slab's 4 methods with dispersion span 0.20 eV, or 18% of r²SCAN+rVV10's value.", "zero_point_term_to_add_eV": {"r²SCAN+rVV10": 0.01}}, {"quantity": "adsorption energy", "definition": "The energy of the adsorbed complex less that of the reactants apart. It's negative where the gas binds, before it reacts. Only places near the reacting sites were searched.", "eV": {"r²SCAN+rVV10": -0.98, "HSE06-D3(BJ)": -1.14, "rev-vdW-DF2": -0.81, "RPBE": 0.17, "ωB97M-V": -1.06}, "agreement": "The slab's 4 methods with dispersion agree on the sign, and span 0.33 eV, or 34% of r²SCAN+rVV10's value. RPBE, without dispersion, has the opposite sign to r²SCAN+rVV10.", "zero_point_term_to_add_eV": {"r²SCAN+rVV10": 0.02}}, {"quantity": "reaction energy", "definition": "The energy of the products apart less that of the reactants apart. It's negative where the step releases energy. The surface after was relaxed from this path's end, and may not be in its lowest form.", "eV": {"r²SCAN+rVV10": -0.23, "HSE06-D3(BJ)": -0.24, "rev-vdW-DF2": -0.17, "RPBE": -0.11, "ωB97M-V": -0.23}, "agreement": "The slab's 4 methods with dispersion agree on the sign, and span 0.07 eV, or 30% of r²SCAN+rVV10's value. RPBE, without dispersion, has the same sign as r²SCAN+rVV10.", "zero_point_term_to_add_eV": {"r²SCAN+rVV10": 0.0}}, {"quantity": "reaction energy before anything leaves", "definition": "The energy of the path's end less that of the reactants apart.", "eV": {"r²SCAN+rVV10": -0.82, "HSE06-D3(BJ)": -0.86, "rev-vdW-DF2": -0.57, "RPBE": 0.33, "ωB97M-V": -0.9}, "agreement": "The slab's 4 methods with dispersion agree on the sign, and span 0.33 eV, or 40% of r²SCAN+rVV10's value. RPBE, without dispersion, has the opposite sign to r²SCAN+rVV10.", "zero_point_term_to_add_eV": {"r²SCAN+rVV10": 0.03}}, {"quantity": "desorption energy of what leaves", "definition": "The energy of the products apart less that of the path's end. It includes the surface's relaxation afterwards, and no barrier to it was searched for.", "eV": {"r²SCAN+rVV10": 0.6, "HSE06-D3(BJ)": 0.62, "rev-vdW-DF2": 0.41, "RPBE": -0.44, "ωB97M-V": 0.67}, "agreement": "The slab's 4 methods with dispersion agree on the sign, and span 0.26 eV, or 43% of r²SCAN+rVV10's value. RPBE, without dispersion, has the opposite sign to r²SCAN+rVV10.", "zero_point_term_to_add_eV": {"r²SCAN+rVV10": -0.03}}, {"quantity": "reaction energy once the surface has settled", "definition": "The same equation's energy, with the surface after in the lowest form that a separate search found for the ligand on that atom. It was relaxed by DFT, at a cutoff of 570 eV throughout, and no path to it was calculated. This record's doubts don't cover that form. It counts from the lower form of the starting surface, and not from the path's own. Any moves count from a rebuilt surface, 0.21 eV below the prepared one in r²SCAN+rVV10, in which the Hf atom has 5 F and 1 O as neighbours. An O and an F beside that atom have traded sites.", "eV": {"r²SCAN+rVV10": -0.27, "rev-vdW-DF2": -0.25, "RPBE": -0.14, "HSE06-D3(BJ)": -0.34, "ωB97M-V": -0.27}, "agreement": "The slab's 4 methods with dispersion agree on the sign, and span 0.09 eV, or 33% of r²SCAN+rVV10's value. RPBE, without dispersion, has the same sign as r²SCAN+rVV10."}], "rate_constants": {"about": "log₁₀ of rates in s⁻¹ over one saddle at one site, by harmonic transition-state theory. Each takes its method's energies, and r²SCAN+rVV10's quantum vibrations of the atoms that the zero-point terms cover, with those under 50 cm⁻¹ raised to that. The spread is that of the methods with dispersion. It isn't the whole error, since tunnelling, other paths, anharmonic motion and the other atoms' entropy are left out. None is given where a barrier is too low for the theory, or from a molecule that the method binds by under 3kT. They haven't been checked against measurements, and aren't rates of growth or etching.", "tables": [{"of": "From the gas over the saddle. It's for a free site and an ideal gas at 1 Torr, and holds while adsorbed molecules mostly desorb again. None is given where they would mostly fill the site.", "rates": [{"celsius": 150, "log10_per_second": {"r²SCAN+rVV10": -2.3, "HSE06-D3(BJ)": null, "rev-vdW-DF2": -4.1, "RPBE": -12.7, "ωB97M-V": null}}, {"celsius": 250, "log10_per_second": {"r²SCAN+rVV10": -1.9, "HSE06-D3(BJ)": -2.2, "rev-vdW-DF2": -3.3, "RPBE": -10.3, "ωB97M-V": -1.7}, "spread_in_decades": 1.6}, {"celsius": 350, "log10_per_second": {"r²SCAN+rVV10": -1.6, "HSE06-D3(BJ)": -1.8, "rev-vdW-DF2": -2.8, "RPBE": -8.6, "ωB97M-V": -1.4}, "spread_in_decades": 1.4}]}, {"of": "From the adsorbed complex over the saddle. The molecule can desorb instead, so this doesn't rank gases by how readily they react.", "rates": [{"celsius": 150, "log10_per_second": {"r²SCAN+rVV10": -1.6, "HSE06-D3(BJ)": -3.8, "rev-vdW-DF2": -1.4, "RPBE": null, "ωB97M-V": -2.3}, "spread_in_decades": 2.4}, {"celsius": 250, "log10_per_second": {"r²SCAN+rVV10": 0.9, "HSE06-D3(BJ)": -0.9, "rev-vdW-DF2": 1.0, "RPBE": null, "ωB97M-V": 0.3}, "spread_in_decades": 1.9}, {"celsius": 350, "log10_per_second": {"r²SCAN+rVV10": 2.5, "HSE06-D3(BJ)": 1.1, "rev-vdW-DF2": 2.7, "RPBE": null, "ωB97M-V": 2.1}, "spread_in_decades": 1.6}]}, {"of": "Backwards from the path's end over the saddle. The molecule can desorb instead, so this doesn't rank gases by how readily they react.", "rates": [{"celsius": 150, "log10_per_second": {"r²SCAN+rVV10": 0.8, "HSE06-D3(BJ)": 0.1, "rev-vdW-DF2": 2.0, "RPBE": null, "ωB97M-V": 0.1}, "spread_in_decades": 1.9}, {"celsius": 250, "log10_per_second": {"r²SCAN+rVV10": 2.9, "HSE06-D3(BJ)": 2.4, "rev-vdW-DF2": 3.9, "RPBE": null, "ωB97M-V": 2.4}, "spread_in_decades": 1.5}, {"celsius": 350, "log10_per_second": {"r²SCAN+rVV10": 4.3, "HSE06-D3(BJ)": 3.9, "rev-vdW-DF2": 5.2, "RPBE": null, "ωB97M-V": 3.9}, "spread_in_decades": 1.3}]}]}, "states": {"about": "All of these are r²SCAN+rVV10's, unless a key names another method. An atom's number is its place in the cell, and a bonded neighbour is any atom within about 1.3 times the sum of the covalent radii, which at a saddle can be a mere contact. Energies count from the surface before the step, with any arriving gas far away. An imaginary wavenumber is from DFT's curvature along a direction that the optimiser's model gave, so its size is a lower limit. A slab's gap and edges are those of the whole thin slab at its k-points, surface states and underside included, so they aren't the material's own. Where a molecule has no bound empty level, its LUMO is a state of its box. The dipole is the whole cell's, and is positive where its positive end is on top.", "in_order": [{"state": "the surface before the step", "is": "a minimum", "lengths_Å": {"F97–Hf55": 1.89}, "bonded_neighbours_Å": {"Hf55": "F97 1.89, F72 2.06, F96 2.09, F70 2.15, F94 2.16, O81 1.96", "F97": "Hf55 1.89"}, "bader_charges_e": {"Hf55": 2.81, "F97": -0.69}, "gap_eV": {"r²SCAN+rVV10": 4.34, "HSE06-D3(BJ)": 5.45}, "band_edges_from_the_vacuum_eV": {"r²SCAN+rVV10": {"highest_filled": -7.09, "lowest_empty": -2.74}, "HSE06-D3(BJ)": {"highest_filled": -7.78, "lowest_empty": -2.34}}, "dipole_e_Å": -0.4}, {"state": "the arriving gas", "is": "a molecule of SiC₂H₆Cl₂", "lengths_Å": {"Si98–Cl99": 2.06}, "bonded_neighbours_Å": {"Si98": "C101 1.85, C105 1.85, Cl99 2.06, Cl100 2.06", "Cl99": "Si98 2.06"}, "bader_charges_e": {"Si98": 2.97, "Cl99": -0.79}, "homo_lumo_gap_eV": {"r²SCAN+rVV10": 7.34, "HSE06-D3(BJ)": 7.61}}, {"state": "the adsorbed complex", "is": "a minimum off the path, the lowest that was found with the gas whole, which may lie at another site", "energy_eV": -0.98, "lengths_Å": {"Si98–Cl99": 2.07, "Cl100–Hf73": 2.95, "Cl99–Hf73": 3.55}, "bonded_neighbours_Å": {"Hf73": "O59 1.96, O63 2.03, O76 2.11, O66 2.17, O67 2.51, F77 2.10, Cl100 2.95", "Si98": "C101 1.83, C105 1.84, Cl99 2.07, Cl100 2.11", "Cl99": "Si98 2.07", "Cl100": "Si98 2.11, Hf73 2.95"}, "bader_charges_e": {"Hf73": 2.71, "Si98": 2.95, "Cl99": -0.79, "Cl100": -0.78, "sum over the atoms from the gas": 0.04}, "gap_eV": {"r²SCAN+rVV10": 4.35, "HSE06-D3(BJ)": 5.45}, "dipole_e_Å": 0.2, "other_bonds_since_the_reactants": "Hf73–Cl100 formed"}, {"state": "the path's start", "is": "a minimum", "energy_eV": -0.57, "lengths_Å": {"Cl99–Hf55": 3.04, "Si98–F97": 3.87, "Si98–Cl99": 2.11, "F97–Hf55": 1.9}}, {"state": "the saddle", "is": "a saddle", "energy_eV": 0.11, "lengths_Å": {"Cl99–Hf55": 2.61, "Si98–F97": 1.9, "Si98–Cl99": 2.38, "F97–Hf55": 2.06}, "angles_deg": {"Si98–Cl99–Hf55": 90, "F97–Hf55–Cl99": 68, "Cl99–Si98–F97": 75, "Hf55–F97–Si98": 126}, "imaginary_wavenumber_per_cm": 80, "bonded_neighbours_Å": {"Hf55": "O81 1.94, F97 2.06, F72 2.07, F96 2.11, F70 2.14, F94 2.17, Cl99 2.61", "F97": "Si98 1.90, Hf55 2.06", "Si98": "C101 1.85, C105 1.87, F97 1.90, Cl100 2.09, Cl99 2.38", "Cl99": "Si98 2.38, Hf55 2.61"}, "bader_charges_e": {"Hf55": 2.8, "F97": -0.82, "Si98": 2.96, "Cl99": -0.71}, "gap_eV": {"r²SCAN+rVV10": 4.36, "HSE06-D3(BJ)": 5.46}, "dipole_e_Å": -0.24}, {"state": "the path's end", "is": "a minimum", "energy_eV": -0.82, "lengths_Å": {"Cl99–Hf55": 2.42, "Si98–F97": 1.64, "Si98–Cl99": 3.84, "F97–Hf55": 2.35}, "bonded_neighbours_Å": {"Hf55": "O81 1.98, F72 2.06, F96 2.09, F70 2.12, F94 2.17, F97 2.35, Cl99 2.42", "F97": "Si98 1.64, Hf55 2.35", "Si98": "F97 1.64, C105 1.83, C101 1.84, Cl100 2.06", "Cl99": "Hf55 2.42"}, "bader_charges_e": {"Hf55": 2.78, "F97": -0.88, "Si98": 3.06, "Cl99": -0.69}, "gap_eV": {"r²SCAN+rVV10": 4.35, "HSE06-D3(BJ)": 5.45}, "dipole_e_Å": 0.03}, {"state": "the surface after the step", "is": "a minimum", "lengths_Å": {"Cl99–Hf55": 2.35}, "bonded_neighbours_Å": {"Hf55": "O81 1.94, F72 2.06, F96 2.09, F70 2.14, F94 2.15, Cl99 2.35", "Cl99": "Hf55 2.35"}, "bader_charges_e": {"Hf55": 2.73, "Cl99": -0.63}, "gap_eV": {"r²SCAN+rVV10": 4.35, "HSE06-D3(BJ)": 5.45}, "band_edges_from_the_vacuum_eV": {"r²SCAN+rVV10": {"highest_filled": -7.21, "lowest_empty": -2.86}, "HSE06-D3(BJ)": {"highest_filled": -7.89, "lowest_empty": -2.44}}, "dipole_e_Å": -0.48}, {"state": "the leaving gas", "is": "a molecule of SiC₂H₆ClF", "lengths_Å": {"Si98–F97": 1.6}, "bonded_neighbours_Å": {"F97": "Si98 1.60", "Si98": "F97 1.60, C101 1.84, C105 1.84, Cl100 2.06"}, "bader_charges_e": {"F97": -0.87, "Si98": 3.08}, "homo_lumo_gap_eV": {"r²SCAN+rVV10": 7.41, "HSE06-D3(BJ)": 7.7}}]}, "structures": {"about": "Positions in Å of the reacting groups and the atoms that hold them, with the vacuum along +z. The minima and saddles are r²SCAN+rVV10's. The slab is periodic in its plane, so two bonded atoms may be printed a cell apart.", "the path's start": "Hf55 4.61 5.51 16.87; F70 6.76 5.50 16.88; F72 5.21 3.52 16.81; O81 3.33 5.18 15.43; F94 3.15 7.10 17.07; F96 5.46 7.08 15.71; F97 3.89 5.07 18.58; Si98 4.52 8.57 20.11; Cl99 5.79 7.62 18.72; Cl100 5.48 8.34 21.92; C101 2.89 7.72 20.16; H102 2.33 8.09 21.02; H103 2.33 7.95 19.25; H104 3.00 6.64 20.23; C105 4.47 10.35 19.65; H106 3.92 10.91 20.40; H107 5.47 10.77 19.56; H108 3.95 10.45 18.69", "the saddle": "Hf55 4.62 5.49 16.86; F70 6.75 5.39 16.78; F72 5.16 3.50 16.91; O81 3.39 5.23 15.38; F94 3.14 7.07 17.08; F96 5.50 7.12 15.85; F97 3.38 4.82 18.37; Si98 3.37 5.45 20.17; Cl99 5.25 6.51 19.17; Cl100 3.13 3.43 20.64; C101 1.80 6.38 19.85; H102 1.26 6.50 20.78; H103 2.04 7.37 19.46; H104 1.17 5.87 19.12; C105 4.05 6.03 21.81; H106 3.34 5.74 22.59; H107 5.01 5.56 22.04; H108 4.18 7.11 21.82", "the path's end": "Hf55 4.62 5.53 16.92; F70 6.72 5.33 16.73; F72 5.05 3.51 17.02; O81 3.37 5.23 15.41; F94 3.12 7.09 17.09; F96 5.49 7.11 15.88; F97 2.76 4.70 18.09; Si98 1.52 4.74 19.16; Cl99 5.08 6.17 19.20; Cl100 0.26 3.23 18.57; C101 0.68 6.37 19.01; H102 -0.05 6.47 19.81; H103 1.41 7.18 19.09; H104 0.16 6.46 18.06; C105 2.25 4.33 20.80; H106 1.47 4.24 21.56; H107 2.79 3.39 20.75; H108 2.94 5.11 21.10"}, "notes_on_the_results": {"doubts": ["The path's start lies 0.41 eV above the adsorbed complex. No path up to it was converged, so a higher saddle may lie there.", "In the adsorbed complex, from which the barrier counts, the gas is bonded to Hf73 and not to the reacting site. It binds there by 0.98 eV in r²SCAN+rVV10, so much of that value may be its release, and not the reaction's own barrier."]}, "run_times": ["search for a molecule's low forms with the learned potential OrbMol-v2, 2 runs (11 atoms): 19 s each on 8 vCPUs (AMD EPYC).", "search for the step's paths with the learned potential PET-MAD and D3(BJ) (108 atoms): 2,641 s on 16 vCPUs (Intel Xeon).", "r²SCAN+rVV10 relaxation, with the learned potential PET-MAD choosing the steps, 14 runs (97 to 108 atoms): 52 to 169 s each on 16 vCPUs (AMD EPYC, AMD EPYC 9755).", "r²SCAN+rVV10 single point, with a search for lower electronic states, 17 runs (97 to 108 atoms): 105 to 316 s each on 16 vCPUs (AMD EPYC, AMD EPYC 9755, Intel Xeon).", "r²SCAN+rVV10 relaxation of a molecule in the DFT code, with the learned potential PET-MAD choosing the steps, 3 runs (11 atoms): 19 to 42 s each on 8 vCPUs (AMD EPYC).", "r²SCAN+rVV10 single point of a molecule in the DFT code, with a search for lower electronic states, 5 runs (11 atoms): 28 to 45 s each on 8 vCPUs (AMD EPYC).", "r²SCAN+rVV10 search for saddles and their ends in the DFT code, with the learned potential PET-MAD choosing the steps (108 atoms): 1,783 s on 16 vCPUs (AMD EPYC).", "rev-vdW-DF2 single point of a molecule in the DFT code, with a search for lower electronic states, 4 runs (11 atoms): 26 to 33 s each on 8 vCPUs (AMD EPYC).", "RPBE single point of a molecule in the DFT code, with a search for lower electronic states, 4 runs (11 atoms): 14 to 19 s each on 8 vCPUs (AMD EPYC).", "HSE06-D3(BJ) single point of a molecule in the DFT code, with a search for lower electronic states, 4 runs (11 atoms): 33 to 40 s each on 8 vCPUs (AMD EPYC).", "ωB97M-V single point of a molecule in the DFT code, with a search for lower electronic states, 2 runs (11 atoms): 110 to 112 s each on 8 vCPUs (AMD EPYC).", "rev-vdW-DF2 single point, with a search for lower electronic states, 3 runs (97 atoms): 85 to 135 s each on 16 vCPUs (AMD EPYC, AMD EPYC 9755).", "RPBE single point, with a search for lower electronic states, 3 runs (97 atoms): 62 to 113 s each on 16 vCPUs (AMD EPYC, AMD EPYC 9755).", "HSE06-D3(BJ) single point, with a search for lower electronic states, 3 runs (97 atoms): 20 s each on one H100.", "ωB97M-V single point, with a search for lower electronic states, 3 runs (97 atoms): 49 to 56 s each on one H100.", "rev-vdW-DF2 single points on 4 structures in the DFT code, with a search for lower electronic states (108 atoms): 336 s on 16 vCPUs (AMD EPYC).", "RPBE single points on 4 structures in the DFT code, with a search for lower electronic states (108 atoms): 270 s on 16 vCPUs (AMD EPYC).", "HSE06-D3(BJ) single points on 4 structures in the DFT code, with a search for lower electronic states (108 atoms): 74 s on one H200.", "ωB97M-V single points on 4 structures in the DFT code, with a search for lower electronic states (108 atoms): 266 s on one H200.", "r²SCAN+rVV10 force constants by finite differences in the DFT code, 5 runs (97 to 108 atoms): 391 to 1,831 s each on 16 vCPUs (AMD EPYC).", "r²SCAN+rVV10 force constants by finite differences in the DFT code, 2 runs (11 atoms): 260 to 405 s each on 8 vCPUs (AMD EPYC).", "search for bound states with the learned potential PET-MAD and D3(BJ) (108 atoms): 382 s on 16 vCPUs (AMD EPYC).", "search for low forms with the learned potential PET-MAD and D3(BJ), 2 runs (92 to 97 atoms): 934 to 3,118 s each on 16 vCPUs (AMD EPYC).", "search for low forms with the learned potential PET-MAD and D3(BJ), 2 runs (92 to 97 atoms): 1,340 to 1,864 s each on 32 vCPUs (AMD EPYC, Intel Xeon).", "r²SCAN+rVV10 relaxation of a molecule in the DFT code, with the learned potential OrbMol-v2 choosing the steps, 2 runs (11 atoms): 19 to 20 s each on 16 vCPUs (AMD EPYC).", "a run of the DFT code that needed more memory, 2 runs (11 atoms): 52 to 53 s each on 8 vCPUs (AMD EPYC).", "ωB97M-V single point of a molecule in the DFT code, with a search for lower electronic states, 2 runs (11 atoms): 19 to 21 s each on one H200."]}